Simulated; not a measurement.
{"formula": "Ca2InRhO6", "space_group": "P2_1/c", "property": "magnetic ground state among collinear orders", "method": {"name": "r²SCAN", "program": "dft", "known_error": "On insulators without a U in our tests, it told rightly whether a magnet has a net moment or is an antiferromagnet in 124 of 135, missed measured ordered moments by 0.4 μB on average, and gave an order to 9 of 22 that really have none. Its competing phases and elements may have used any of our builds. Put on one zero, their energies agreed within 0.13 meV per atom in nine of ten, but about one magnetic run in fifty ended in another state."}, "notes": ["The moments are spins alone, and a site's is that within a sphere whose radius is about 0.4 of its atom's shortest bond. That holds only a third to three quarters of a 4d or 5d ion's spin.", "A label such as O1 counts that element's sites, in the structure's order."], "caution": "Some of these results are doubtful; see the notes after them.", "values": {"magnetic_order": "antiferromagnetic", "kind_of_order_is_decided_in_this_method": true, "net_moment_μB_per_formula_unit": 0.0, "site_moments_μB": {"Rh": [0.91, -0.91], "O1": [0.05, -0.05], "O2": [0.19, -0.19], "O3": [0.05, -0.05]}, "list_of_orders": [{"order": "the ground state's order (spins opposed in all of the Rh–Rh pairs at 5.44 Å, half at 5.53 Å and all at 5.70 Å)", "energy_meV_per_magnetic_atom": -2.3}, {"order": "spins opposed in all of the Rh–Rh pairs at 5.44 Å, none at 5.53 Å and none at 5.70 Å", "energy_meV_per_magnetic_atom": -2.1}, {"order": "spins opposed in all of the Rh–Rh pairs at 5.44 Å, all at 5.53 Å and none at 5.70 Å", "energy_meV_per_magnetic_atom": -1.6}, {"order": "spins opposed in all of the Rh–Rh pairs at 5.44 Å, half at 5.53 Å and none at 5.70 Å", "energy_meV_per_magnetic_atom": -1.2}, {"order": "parallel spins", "energy_meV_per_magnetic_atom": 0}]}, "structure": {"cell": {"a": 5.442, "b": 5.697, "c": 9.481, "beta": 124.3}, "sites": [["Ca", "4e", 0.2639, 0.0602, 0.7498], ["In", "2a", 0, 0, 0], ["Rh", "2d", 0.5, 0, 0.5], ["O", "4e", 0.1531, 0.045, 0.2602], ["O", "4e", 0.2625, 0.6842, 0.0491], ["O", "4e", 0.3771, 0.2102, 0.0616]], "relaxed_in": "r²SCAN", "starting_structure": "a calculated one from the Alexandria database"}, "ground_state": {"method": "r²SCAN", "program": "dft", "energy_above_hull_meV_per_atom": 45}, "notes_on_the_results": {"notes": ["By their coarse meshes of k-points, the list's energies can be several meV off.", "Spins are opposed in all of the Rh–Rh pairs at 5.44 Å and in half at 5.53 Å. The spins form alternating (1 1 −1) layers, 3.9 Å apart.", "This is the lowest state found from nine collinear starts. The list's distances and energies, per Rh, are from rougher runs with fewer k-points, on the structure relaxed from parallel spins. With the two compared states relaxed and with the full k-points, this state lies 3.9 meV per Rh below parallel spins. The list leaves out further states, from −0.5 up.", "Without a U, the gap in r²SCAN of a compound with moments on an open d shell can be several times too narrow.", "The ground state leaves out spin–orbit coupling, which is strong on Rh, and can change or remove the moments, and with them the order and any gap."]}}